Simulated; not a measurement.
{"formula": "ZnMn5S8", "space_group": "F-43m", "property": "magnetocrystalline anisotropy and orbital moments", "method": {"name": "r²SCAN with spin–orbit coupling, by second variation with a local stand-in for r²SCAN's exchange–correlation kernel in the spins' response", "program": "dft", "known_error": "We haven't tested its orbital moments against measurements."}, "notes": ["Orbital moments are means over a site's atoms, within atomic spheres, in second variation, and positive where parallel to the atom's spin.", "The finest k-mesh has 216 points, with 146 empty bands and a smearing of 0.1 eV.", "The remaining notes are on the crystal's structure and ground state.", "Without a U, r²SCAN can turn an insulating sulfide or selenide with moments into a metal, as r²SCAN did GaV₄S₈ in our tests, though most such metals had no gap in HSE06 either.", "r²SCAN can give a metal moments that are too large, or that the real one lacks, and can choose the wrong order.", "r²SCAN's large moments on Mn made several metals' volumes over 5% too large in our tests."], "caution": "The crystal's structure or ground state is in some doubt; see the notes after the results.", "structure": {"cell": {"a": 10.131}, "sites": [["Zn", "4a", 0, 0, 0], ["Mn", "4c", 0.25, 0.25, 0.25], ["Mn", "16e", 0.6238, 0.6238, 0.6238], ["S", "16e", 0.3842, 0.3842, 0.3842], ["S", "16e", 0.8665, 0.8665, 0.8665]], "relaxed_in": "r²SCAN", "starting_structure": "a calculated one from the Alexandria database"}, "values": {"anisotropy_constant_MJ_per_m3": null, "spin_magnetisation_T": 0.49, "orbital_moments_μB": {"spins along a": {"Mn1": 0.003}}}, "ground_state": {"method": "r²SCAN", "program": "dft", "energy_above_hull_meV_per_atom": 34, "magnetic_order": "ferrimagnetic"}, "notes_on_the_results": {"notes": ["In the calculated order, spins are parallel out to 3.61 Å, and opposed in all of the Mn1–Mn2 pairs at 4.20 Å. An element's sites are numbered as they come in the structure. The real crystal's pattern can be another.", "Spin–orbit coupling is added to the collinear state by second variation. In r²SCAN the spin moments within atomic spheres are Mn1 −3.97, Mn2 3.75, S1 −0.06, S2 −0.09 μB.", "The crystal and its order are cubic, so to second order in the coupling no direction is favoured. The fourth-order constant that is left isn't calculated. In a metal it is usually some hundredths of a MJ/m³, but can be much more where an atom has a large orbital moment.", "The remaining notes are on the crystal's structure and ground state.", "The Mn ions lie on a symmetry axis and, by a rough count from the net moment, may have their d level partly filled, and no run started from a Jahn–Teller distortion that alternates from ion to ion. So r²SCAN could have missed a gap that needs such a distortion, or an order of the orbitals or charges."]}, "run_times": {"this_property": ["r²SCAN single point with force-theorem magnetic anisotropy (14 atoms, 6×6×6 k-mesh, spin-polarised): 42 s on 16 vCPUs (AMD EPYC)."]}}